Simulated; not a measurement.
{"formula": "Nb2CoPt", "space_group": "P4/mmm", "property": "relaxed structure and formation energy", "method": {"name": "r²SCAN", "program": "dft", "known_error": "On magnetic metals in our tests, it missed measured formation enthalpies by 0.08 eV per atom and volumes by 2% on average. Its competing phases and elements may have used any of our builds. Put on one zero, their energies agreed within 0.13 meV per atom in nine of ten, but about one magnetic run in fifty ended in another state."}, "notes": ["A learned potential took the relaxation's first steps, and DFT finished it. No distortion of lower symmetry was looked for, except any that an order of spins or orbitals brings, so the crystal may be unstable against one.", "The values with spin–orbit coupling rest on a further run, with no atom moved and the spins started along c. All the others leave it out.", "The hull is built from a list of measured and predicted phases of these elements, in the same method. Most of those were relaxed by a learned potential and then loosely by DFT, which in a few left the potential's cell as it was.", "In our tests the cohesive energies of 22 transition metals missed by 0.4 eV per atom on average, and a compound carries its elements' errors in proportion.", "The states at the Fermi level are averaged over about 0.1 eV.", "The formation energy is relative to bcc Nb, ferromagnetic fcc Co (lower in r²SCAN than its usual form) and fcc Pt.", "Our list of phases has no other structure of this formula, so none was compared.", "r²SCAN puts the magnetic metals Cr, Fe and Co too low in energy beside many of their compounds, so one that has been made can seem unstable, most of all where that element is among its competing phases. In our tests, the formation energies of CoSb, Co₂P, Zr₂Co, HfCo₂, FeGe, FeSi and Cr₃Si lay about 0.1 to 0.2 eV per atom above measured ones, but those of Pt's alloys with Cr or Fe (CrPt₃, FePt, FePt₃ and Fe₃Pt) lay about as far below.", "r²SCAN can give a metal moments that are too large, or that the real one lacks, and can choose the wrong order."], "values": {"formation_energy_eV_per_atom": -0.363, "energy_above_hull_meV_per_atom": 56, "cohesive_energy_eV_per_atom": 6.18, "band_gap_eV": 0.0, "states_at_fermi_level_per_eV_per_atom": 0.78, "unenhanced_sommerfeld_coefficient_mJ_per_K2_per_mol_of_atoms": 1.84, "density_g_per_cm3": 11.86, "volume_Å3_per_atom": 15.39, "magnetic_order": "antiferromagnetic", "kind_of_order_is_decided_in_this_method": true, "net_moment_μB_per_formula_unit": 0.0, "formation_energy_with_spin_orbit_eV_per_atom": -0.365, "band_gap_with_spin_orbit_eV": 0.0, "states_at_fermi_level_with_spin_orbit_per_eV_per_atom": 0.77, "dimensions_of_bonding": 3, "is_polar": false, "nearest_neighbours_Å": {"Nb–Co": 2.79, "Nb–Pt": 2.79}, "neighbours": {"Nb": "4 Co at 2.79 Å, 4 Pt at 2.79 Å and 4 Nb at 2.80 Å [cuboctahedron]", "Co": "8 Nb at 2.79 Å and 4 Pt at 2.80 Å [cuboctahedron]", "Pt": "8 Nb at 2.79 Å and 4 Co at 2.80 Å [cuboctahedron]"}, "shortest_distances_of_other_pairs_Å": {"Co–Co": 3.91, "Pt–Pt": 3.91}, "lowest_mixture_of_other_formulas": [{"formula": "NbCo", "space_group": "Pm-3m", "share_of_atoms": 0.5, "formation_energy_eV_per_atom": -0.127, "structure_is_from": "the Materials Project"}, {"formula": "NbPt", "space_group": "P4/mmm", "share_of_atoms": 0.5, "formation_energy_eV_per_atom": -0.71, "structure_is_by_analogy": true}], "energy_above_that_mixture_meV_per_atom": 56}, "structure": {"cell": {"a": 3.966, "c": 3.914}, "sites": [["Nb", "2e", 0, 0.5, 0.5], ["Co", "1a", 0, 0, 0], ["Pt", "1c", 0.5, 0.5, 0]], "relaxed_in": "r²SCAN", "before_relaxation": {"source": "a calculated one from the Alexandria database", "space_group": "P4/mmm", "cell": {"a": 3.937, "c": 3.988}, "sites": [["Nb", "2e", 0, 0.5, 0.5], ["Co", "1a", 0, 0, 0], ["Pt", "1c", 0.5, 0.5, 0]]}}, "run_times": {"relaxation_and_ground_state": ["The learned potential PET-OMat, first guess at the structure, which DFT may not use (4 atoms): 9 s on 4 vCPUs (AMD EPYC).", "r²SCAN single point, 12 runs: from 5 s (4 atoms, 686 k-points, light settings) to 48 s (8 atoms, 810 k-points, spin-polarised) on 4 vCPUs (AMD EPYC), summing to 3.2 min.", "r²SCAN relaxation (4 atoms, 588 k-points, spin-polarised, 6 steps): 15 s on 4 vCPUs (AMD EPYC).", "r²SCAN relaxation (4 atoms, 3,528 k-points, spin-polarised, 5 steps): 17 s on 16 vCPUs (AMD EPYC).", "r²SCAN single point with band energies (8 atoms, 810 k-points, bands at 186 k-points, spin-polarised): 15 s on 16 vCPUs (AMD EPYC).", "r²SCAN single point with density of states (8 atoms, 144 k-points, 1,152-point k-mesh for the density of states, spin-polarised): 12 s on 16 vCPUs (AMD EPYC).", "r²SCAN+SOC single point with density of states (8 atoms, 144 k-points, 1,152-point k-mesh for the density of states): 25 s on 16 vCPUs (AMD EPYC).", "Together these used 33 vCPU-minutes."]}}